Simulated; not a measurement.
{"formula": "Rb3Pu2HfS6", "space_group": "C2/m", "property": "plasma frequency and Fermi velocity", "method": {"name": "r²SCAN+rVV10", "program": "The DFT code and BoltzTraP2 26.3.1", "known_error": "In our tests on 28 metals, its plasma frequencies missed the measured ones by 13% in the median and were mostly too high, most of all in the magnets Fe and FeSn, at 1.7 and 2.6 times the measured."}, "notes": ["BoltzTraP2 interpolated the bands from 1430 irreducible k-points. The sums over the Fermi surface are at 300 K, without spin–orbit coupling. The plasma frequency is Drude's, unscreened. All electrons are taken to have one mean free path λ, which isn't calculated. Correlations that make electrons heavier are left out.", "In reality an actinide's 5f bands are much changed by spin–orbit coupling and by correlation, which are left out, so these figures are only a rough guide wherever those bands reach the Fermi level.", "These are the figures of the magnetic order that is given, and can change much with that order.", "The remaining notes are on the crystal's structure and ground state.", "A partly filled 5f shell has several states in r²SCAN, and a calculation can end in one that is up to 0.1 eV per atom above the lowest, with another gap and another ranking of the magnetic orders. In our tests, r²SCAN's volumes for metals with moments on plutonium ran from 6% too small to 10% too large.", "The ground state's moments on plutonium are the spins alone, without the orbital moments that spin–orbit coupling brings. The real moments on plutonium, and their order, may be quite different, and in many such metals they vanish.", "DFT can miss strong correlation in the 5f bands of plutonium, so the real states at the Fermi level may be quite different.", "r²SCAN+rVV10 can give a metal moments that are too large, or that the real one lacks, and can choose the wrong order."], "caution": "The crystal's structure or ground state is in some doubt; see the notes after the results.", "structure": {"cell": {"a": 6.959, "b": 12.165, "c": 7.929, "beta": 107.25}, "sites": [["Rb", "2a", 0, 0, 0], ["Rb", "4g", 0, 0.3282, 0], ["Pu", "4h", 0, 0.166, 0.5], ["Hf", "2d", 0, 0.5, 0.5], ["S", "4i", 0.2554, 0, 0.6943], ["S", "8j", 0.2177, 0.3462, 0.6917]], "relaxed_in": "r²SCAN+rVV10", "starting_structure": "a calculated one from the Alexandria database"}, "values": {"plasma_frequency_eV": 0.69, "rms_fermi_velocity_1e5_m_per_s": 1.02, "resistivity_times_mean_free_path_1e-16_ohm_m2": 125, "lowest_plasma_frequency_eV": 0.38, "highest_plasma_frequency_eV": 0.84, "resistivity_times_mean_free_path_along_best_axis_1e-16_ohm_m2": 76.0, "resistivity_times_mean_free_path_along_worst_axis_1e-16_ohm_m2": 387, "spin_polarisation_of_current_percent": 100}, "ground_state": {"method": "r²SCAN+rVV10", "program": "dft", "energy_above_hull_meV_per_atom": 17, "magnetic_order": "ferromagnetic", "kind_of_order_is_decided_in_this_method": false}, "notes_on_the_results": {"notes": ["The plasma frequency is 0.84 eV at 2° from a, 0.74 along b and 0.38 at 2° from the normal to the ab plane, with a root mean square of 0.69.", "The resistivity times λ is 76.0 × 10⁻¹⁶ Ω m² at 2° from a, 120 along b and 387 at 2° from the normal to the ab plane, with a harmonic mean of 125.", "The mean plasma frequency is 0.69 eV for the majority spin and 0.01 eV for the minority spin, which add in squares. In these sums the two spins have 0.46 and 0.00 states per eV and atom. With one relaxation time, the current's spin polarisation is 100%, in favour of the majority spin.", "The remaining notes are on the crystal's structure and ground state.", "The magnetic order is undecided, since the lowest states are too close to rank with confidence."]}, "run_times": {"this_property": ["r²SCAN+rVV10 single point with band energies, 9 runs (12 atoms, 320 k-points, spin-polarised): from 72 s (bands at 77 k-points) to 1.9 min (bands at 504 k-points) on 16 vCPUs (AMD EPYC), summing to 15 min.", "BoltzTraP2, band interpolation and Boltzmann transport, 4 runs (12 atoms, 10 bands): from 4 s (77 irreducible k-points) to 12 s (1,430 irreducible k-points) on 4 vCPUs (AMD EPYC), summing to 25 s.", "Together these used 4.0 vCPU-hours."]}}